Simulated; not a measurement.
{"molecule": "AlHI", "what": "The cross section and rate for the ionisation of hydridoiodoaluminium by electrons, with its polarisability, in the gas", "formula": "HAlI", "about": "Each species is calculated as one molecule in vacuum, in its lowest form found. Molecules are chosen to fill series, and some have never been made.", "series": ["The ions of MHI, in the gas", "The ions of AlIX, in the gas", "The ions of AlHX, in the gas", "The ions of AlHₙI, in the gas", "The ions of AlH₂₋ₙIₙ, in the gas", "The ions of AlHIₙ, in the gas"], "method": {"structure": "The lowest form found of the neutral, a doublet, from starts that the learned potential OrbMol-v2 proposed. It was relaxed in ωB97X-D3(BJ), in PySCF.", "cross_section": "The binary-encounter-Bethe (BEB) model of Kim and Rudd (Phys. Rev. A 50, 3954), a formula with no fitted constant, on the binding and kinetic energies of Hartree–Fock orbitals from PySCF 2.15.1. Those are in def2-TZVP. The level with the largest share (94%) of the orbital that ωB97X-D3(BJ)'s ion lacks is moved to ωB97M-V's vertical ionisation energy, as is any that lies above that, and the others keep Hartree–Fock's energies, which are often too deep. The rates depend strongly on those levels, so they're rougher than the peak. It's the total over all the ions that a collision gives, but leaves out excitation followed by autoionisation. Orbitals of like energies are listed together. Atoms beyond Ne have that basis uncontracted, and SBKJC core potentials, after Huo and Kim (Chem. Phys. Lett. 319, 576). Ionisation from those cores is left out.", "on_G₀W₀'s_levels": "The same sum, on ωB97X-D3(BJ)'s orbitals in that basis, with their binding energies from PySCF's G₀W₀ (density-fitted, by analytic continuation), and with no level moved. Each estimates a band of the photoelectron spectrum, without spin–orbit coupling, though beyond about 20 eV a real band often breaks up into satellites. Levels that DFT puts deeper than 40 eV only keep DFT's energies, and are marked so. A level's make-up is Löwdin's, in the free atoms' orbitals. Each spin has levels of its own, which only roughly stand for the ion's multiplets.", "dipole_and_polarisability": "ωB97M-V without its VV10 term, in PySCF, with all electrons in x2c-TZVPPall and diffuse functions. The polarisability is the electronic part alone, from the dipole in small static fields."}, "checks_against_measurements": ["On 13 measured peak cross sections of main-group molecules (etchants, CO2 and halides of Si, Ga, Ge and Sn), BEB on Hartree–Fock's levels is off by a mean of 1.54 Å² (20.6%), and it misses the limits that were set beforehand (20% in values, 50% in their differences, and 85% of those with the right sign). Its mean signed error is -9.8%, and its largest is 3.71 Å². Its differences between related molecules are 38% off, and 10 of the 11 that are clearly not zero have the right sign. On those 13, BEB on G₀W₀'s levels is off by 22.7%, and misses the limits too. On 7 more (alcohols, oxides of nitrogen and C2H2), which are too few to judge, the two are off by 12.5% and 20.6%, or 16.1% and 19.5% with a rough value for SiMe4.", "The rates, and the cross sections away from the peak, aren't checked.", "On 240 measured photoelectron bands up to 20 eV, of 50 small closed-shell molecules with no metal (matched in order), G₀W₀ is off by a mean of 0.24 eV (1.6%) and at most 1.0 eV, which passes the limit of 3% that was set beforehand. On 58 measured first bands of closed shells, many with heavy atoms, G₀W₀ is off by a mean of 0.15 eV (1.3%) and at most 0.5 eV, which passes the limit of 3% that was set beforehand. Radicals' aren't checked.", "On 16 measured polarisabilities (of hydrides, halides, three metallocenes and OsO4), ωB97M-V is off by a mean of 0.31 Å³ (3.6%), which passes the limit of 6% that was set beforehand, as do its trends. It had no case like this one, so this counts as unchecked."], "vertical_ionisation_energy_eV": {"ωB97M-V": 7.86, "PBE0-D3(BJ)": 8.0, "r²SCAN-D4": 8.03, "B2GP-PLYP-D3(BJ)": 7.89, "CCSD(T)": 7.87}, "Hartree–Fock_orbitals_[binding_eV,kinetic_eV,electrons]": [[8.5, 11.0, 1, "moved to the ionisation energy"], [10.3, 12.3, 3], [10.5, 12.2, 1], [11.4, 12.9, 1], [12.1, 12.8, 1], [14.1, 9.5, 1], [15.2, 9.0, 1], [24.2, 9.8, 2]], "BEB_cross_section_Å²": {"8 eV": 0.0287, "10 eV": 0.444, "12 eV": 1.46, "15 eV": 3.36, "20 eV": 5.89, "30 eV": 8.41, "50 eV": 9.49, "70 eV": 9.13, "100 eV": 8.18, "200 eV": 5.78, "500 eV": 3.11, "1000 eV": 1.82}, "its_peak": {"eV": 50, "Å²": 9.49}, "BEB_rate_coefficient_for_Maxwellian_electrons_m³_per_s": {"kT = 2 eV": {"value": 7.5e-16, "with_the_methods'_highest_and_lowest_ionisation_energies": [7e-16, 7.5e-16]}, "kT = 3 eV": {"value": 4.6e-15, "with_the_methods'_highest_and_lowest_ionisation_energies": [4.4e-15, 4.6e-15]}, "kT = 5 eV": {"value": 2.3e-14, "with_the_methods'_highest_and_lowest_ionisation_energies": [2.2e-14, 2.3e-14]}, "kT = 10 eV": {"value": 9.2e-14, "with_the_methods'_highest_and_lowest_ionisation_energies": [9.1e-14, 9.2e-14]}}, "on_G₀W₀'s_levels": {"G₀W₀_levels_[binding_eV,kinetic_eV,electrons,make-up]": [[8.2, 11.0, 1, "40% Al 3p, 27% Al 3s"], [10.1, 12.5, 2, "92% I 5p"], [10.2, 12.4, 2, "90% I 5p"], [11.1, 13.0, 1, "53% I 5p, 24% H 1s"], [11.6, 13.0, 1, "52% I 5p, 25% H 1s"], [13.6, 9.3, 1, "37% Al 3s, 29% H 1s"], [14.3, 9.0, 1, "43% Al 3s, 30% H 1s"], [21.1, 10.0, 2, "85% I 5s"]], "BEB_cross_section_Å²": {"10 eV": 0.324, "12 eV": 1.49, "15 eV": 3.49, "20 eV": 6.1, "30 eV": 8.79, "50 eV": 9.89, "70 eV": 9.49, "100 eV": 8.5, "200 eV": 5.99, "500 eV": 3.21, "1000 eV": 1.87}, "its_peak": {"eV": 50, "Å²": 9.89}, "BEB_rate_coefficient_for_Maxwellian_electrons_m³_per_s": {"kT = 2 eV": 7.1e-16, "kT = 3 eV": 4.6e-15, "kT = 5 eV": 2.4e-14, "kT = 10 eV": 9.6e-14}, "agreement": "Its first level, at 8.24 eV, is 4% above ωB97M-V's vertical ionisation energy without its spin–orbit shift. Its peak is 4% above that on Hartree–Fock's levels, and its rate at kT = 3 eV is within 1% of theirs."}, "in_ωB97M-V": {"dipole_moment_D": 1.5, "mean_polarisability_Å³": 10.9}, "atoms_in_ωB97X-D3(BJ)_Å": "Al 0.000 0.000 0.000; H -1.493 -0.415 0.388; I 1.203 -1.550 -1.496", "run_times": ["ωB97X-D3(BJ) relaxations of a neutral species, with its vibrations, and its single points in four functionals and with spin–orbit coupling, and its ions at that structure, its Hartree–Fock orbitals and its dipole in small fields, in PySCF (3 atoms): 90 s on 4 vCPUs (AMD EPYC).", "ωB97X-D3(BJ) single points of a neutral and its cation, with the neutral's Hartree–Fock orbitals and G0W0 levels, in PySCF (3 atoms): 23 s on 4 vCPUs (AMD EPYC)."]}